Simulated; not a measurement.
{"formula": "Ca2GeO4", "space_group": "Pnma", "property": "point defect", "of": {"defect": "Cl on O's site", "site": ["O", "8d", 0.1637, 0.5438, 0.2837]}, "method": {"name": "r²SCAN supercell at one k-point, searched from several starting structures in PBEsol, relaxed in VASP, given its energies by single points in our DFT code, corrected for its size, and set against HSE06's band edges, with VASP's changes of energy in a larger supercell of 280 atoms", "program": "VASP 6.6.1 for the supercells' structures, with our DFT code for their energies, our DFT code for the band edges and the permittivity, and pydefect 0.10.1 for the correction", "known_error": "Twenty donors' levels were 0.15 eV from measured ones on average, but the seven deeper than 0.1 eV were 0.4 off and the worst 1.4; formation energies were 0.5 eV off for Schottky and Frenkel pairs, nearly all in halides, and a like calculation of neutral oxygen vacancies was 0.8 eV off; those tests had no larger supercell. All those tests but the oxygen vacancies' had VASP's energies for the supercells, and not our DFT code's. The cells weren't relaxed again in our DFT code, which would usually change the energies only slightly. A capture's relaxation and emission peak are more sensitive to that."}, "notes": ["Only the nearest neighbours are listed, so longer bonds may be left out. An element's sites are numbered in the order in which the structure lists them. HSE06 often makes so wide a gap too narrow, by a few tenths of an eV or, in the widest, by over 2 eV, so levels may lie further from one edge or both than is given, and one just inside the true gap may be missed. The edges' error also passes into the formation energies of charged states, and of those with a shallow or localised carrier.", "The remaining notes are on the crystal's structure and ground state.", "The gap in r²SCAN is typically 20 to 30% too narrow, by our tests."], "caution": "The crystal's structure or ground state is in some doubt; see the notes after the results.", "structure": {"cell": {"a": 11.388, "b": 6.778, "c": 5.238}, "sites": [["Ca", "4a", 0, 0, 0], ["Ca", "4c", 0.2204, 0.25, 0.4922], ["Ge", "4c", 0.4039, 0.25, 0.9303], ["O", "4c", 0.0461, 0.25, 0.7124], ["O", "4c", 0.4072, 0.25, 0.2634], ["O", "8d", 0.1637, 0.5438, 0.2837]], "relaxed_in": "r²SCAN", "starting_structure": "a measured one from the Crystallography Open Database"}, "values": {"host_band_gap_eV": 5.46, "stable_charges": [1, -1], "transition_levels": [{"charges": "+1/-1", "above_valence_band_eV": 4.07, "below_conduction_band_eV": 1.4}], "formation_energy_with_fermi_level_at_valence_band_top_eV": {"+1": -1.91, "0": 2.41, "-1": 6.23}, "formation_energy_with_fermi_level_in_mid_gap_eV": 0.83, "growth_for_these_energies": {"favours_the_defect": "most", "chemical_potentials_from_elements_at_0_K_eV": {"Cl": -2.07, "O": -2.87}, "in_equilibrium_with": ["elemental Ge", "solid CaCl₂ from the Materials Project"]}, "capture_of_a_carrier": {"charge_before": -1, "captures": "hole", "zero_phonon_line_eV": 3.82, "relaxation_energy_eV": 1.37, "mean_phonon_energy_meV": 55, "huang_rhys_factor": 25.1, "classical_barrier_to_nonradiative_capture_eV": 1.1, "emission_peak_if_radiative_eV": 2.45, "emission_width_at_300_K_eV": 0.73}}, "ground_state": {"method": "r²SCAN", "program": "our DFT code", "energy_above_hull_meV_per_atom": 0, "magnetic_order": "none"}, "notes_on_the_results": {"notes": ["Charges from +1 to −1 were calculated, in a supercell of 112 atoms whose images lie 12.5 Å apart. There, at one mean-value k-point, away from Γ, VASP relaxed 36 defect structures with PBEsol, and then, with r²SCAN, the best at each charge that the defect held. A relaxation stops, often at its first step in the second functional, once it is predicted to gain under 4 meV more in the first or 8 meV in the second, and that gain is counted. One that runs out of steps may have up to 50 meV left. The size correction (after Kumagai and Oba) uses a static permittivity of 7.6 to 8.1 by axis. Each of three sites of O had its own search through the charges. The numbers here are for the site O3, on which the defect costs least in r²SCAN, to within 0.05 eV, at a charge of −1.", "Aligned by the mean electrostatic potential, HSE06's valence-band top lies 0.79 eV below r²SCAN's, and its conduction-band bottom 0.34 eV above r²SCAN's, whose gap is 4.33 eV with the supercell's settings. Unless it is said below, a deep level stays put while those edges move, so its depth changes by that edge's shift.", "The formation energies and levels are from single points in our DFT code with r²SCAN, at the same k-point, on the structures that VASP relaxed: the perfect cell's and the defect's at charges of +1, 0 and −1. The elements' energies are our DFT code's too, as the chemical potentials are. The structures, the spins, the orbitals that decide which states count, the changes in the larger supercell and the relaxation that follows a capture are VASP's. So are r²SCAN's own gap and band edges above, and the energy by which the perfect crystal traps a carrier, which therefore compares only roughly with the energies here. Any other structure's energy is VASP's, plus the two codes' difference at the nearest of those charges.", "With r²SCAN, VASP also relaxed the states that are stable or nearly so in a larger supercell, of 280 atoms whose images lie 16.9 Å apart, and corrected them likewise. That changed their energies by −0.02 eV at +1, +0.01 eV at 0 and +0.02 eV at −1. The results include those changes, while the structures, the relaxation that follows a capture and any other state's energy are the first cell's. Counting from the valence-band top, the first cell alone gave (+1/−1) at 4.04 eV.", "The level (+1/−1) takes more than one electron at once (negative U), and there the charge 0 lies 0.25 eV higher.", "At a charge of +1, it has 1 Ge at 2.29 Å and 3 Ca at 2.64 to 2.78 Å, where O had 1 Ge at 1.77 Å and 3 Ca at 2.36 to 2.46 Å. At a charge of −1, it has 5 Ca at 2.59 to 3.07 Å, 5 O at 2.69 to 3.14 Å and 1 Ge at 2.86 Å, where O had 1 Ge at 1.77 Å and 3 Ca at 2.36 to 2.46 Å (of which 1 Ge is now 3.34 Å away), and lies 1.8 Å off the site.", "At a charge of −1 the defect can capture a hole from the valence-band top, which frees 3.82 eV. The atoms then move, by 4.9 amu^½ Å in mass-weighted distance, and give 1.37 eV to phonons, so the emission peaks at 2.45 eV. Of that relaxation, 0.34 eV is the correction for the cell's size, mostly for the ions' polarisation beyond it. The motion and its forces are only those within the cell. By the forces that set off that motion, the phonons' mean energy is 55 meV, and so the Huang–Rhys factor is 25. That makes the band 0.64 eV wide at half its height in the cold, and 0.73 eV at 300 K. The two states' parabolas cross 1.1 eV up, which is the classical barrier to capture without light. Any error in HSE06's gap passes into these energies. This capture is at the level (0/−1), 3.82 eV above the valence-band top and 1.64 eV below the conduction-band bottom. That isn't among the levels above, since the state at a charge of 0 misses being stable by 0.25 eV where it comes nearest. In that state, with one unpaired electron and 76% of the atoms' spin on one Ge and two O, it has 3 Ca at 2.58 to 2.80 Å, 3 O at 2.85 to 3.07 Å and 2 Ge at 2.90 to 3.09 Å, where O had 1 Ge at 1.77 Å and 3 Ca at 2.36 to 2.46 Å, and lies 1.1 Å off the site. Stiff modes rule the phonons' mean energy, so the Huang–Rhys factor is a lower bound. The hole is taken from its band's edge, though by this method it first traps itself in this crystal, by 0.78 eV, which would lower the zero-phonon line by as much. In our tests in GaN, this method's emission peaks were 0.15 to 0.9 eV too low.", "The levels on the other sites are only for information, and are from r²SCAN's energies in the first supercell, counted from HSE06's valence-band top. On O1 it costs 0.49 eV more in mid-gap, and has (+1/−1) at 3.86 eV. On O2 it costs 1.11 eV more in mid-gap, and has (+1/−1) at 4.58 eV.", "Cl₂ and O₂ are taken as no richer than at 1000 K and 1 bar, and all else is at 0 K. With the Fermi level less than 1.91 eV above the valence-band top its energy is below zero, so it would form until it had pushed the Fermi level back. The supercell's shape and volume were held, and the strain around this Cl reaches its images, so the formation energies may be too high or too low.", "The remaining notes are on the crystal's structure and ground state.", "Learned potentials relaxed some other structures of this formula and put them higher, and DFT didn't calculate them, so one may still be lower."]}, "run_times": {"this_property": ["Our DFT code, r²SCAN single point, 5 runs: from 15 s (28 atoms, 24 k-points) to 3.6 min (112 atoms, 1 k-point, spin-polarised) on 4 vCPUs, summing to 8.6 min.", "Our DFT code, HSE06 single point with band energies (28 atoms, 18 k-points, bands at 6 k-points): 3.6 min on 16 vCPUs (AMD EPYC).", "Our DFT code, r²SCAN single point with band energies (28 atoms, 64 k-points, bands at 4 k-points): 23 s on 16 vCPUs (AMD EPYC).", "Our DFT code, r²SCAN DFPT Γ-point phonons, permittivity and Born charges with their ground state (28 atoms, 24 k-points, further k-points of its own for the field's response): 71 s on 16 vCPUs (AMD EPYC).", "pydefect, finite-size charge corrections, 36 runs: 2 to 4 s each on 4 vCPUs (AMD EPYC), summing to 89 s.", "Its runs, timed or not, include those on the perfect crystal, and any on an element, but not those behind its hull of competing phases."]}}